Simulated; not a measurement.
{"formula": "Ca8MgPt2", "space_group": "C2/m", "property": "electric field gradients and quadrupole couplings", "method": {"name": "r²SCAN", "program": "dft", "known_error": "These runs use's own PAW data, which differ from the ground state's."}, "notes": ["The gradients are for atoms at rest. Vzz is the tensor's principal value of largest size. A coupling is the size of eQVzz/h, for the isotope's tabulated quadrupole moment Q (Stone, IAEA, INDC(NDS)-0833, 2021). A site's number counts its element's sites in the structure's order.", "Spin–orbit coupling is left out, which can move the gradients at and beside Pt. In our tests it moved some heavy elements' by next to nothing, and Bi's in Bi₂Se₃ by over half.", "We haven't compared a gradient at Pt with measurement, so the known error doesn't cover it."], "caution": "Some of these results are doubtful; see the notes after them.", "structure": {"cell": {"a": 9.195, "b": 13.534, "c": 5.8, "beta": 102.24}, "sites": [["Ca", "4g", 0, 0.2532, 0], ["Ca", "4i", 0.387, 0, 0.2133], ["Ca", "8j", 0.1954, 0.1358, 0.5812], ["Mg", "2a", 0, 0, 0], ["Pt", "4h", 0, 0.3158, 0.5]], "relaxed_in": "r²SCAN", "starting_structure": "a calculated one from the Alexandria database"}, "values": {"sites": {"Ca1": {"Vzz_1e21_V_per_m2": -3.78, "asymmetry": 0.43, "isotope": "43Ca", "quadrupole_coupling_size_MHz": 3.73, "highest_NQR_line_MHz": 0.783}, "Ca2": {"Vzz_1e21_V_per_m2": 2.66, "asymmetry": 0.18, "isotope": "43Ca", "quadrupole_coupling_size_MHz": 2.63, "highest_NQR_line_MHz": 0.561}, "Ca3": {"Vzz_1e21_V_per_m2": -1.9, "asymmetry": 0.91, "isotope": "43Ca", "quadrupole_coupling_size_MHz": 1.88, "highest_NQR_line_MHz": 0.366}, "Mg": {"Vzz_1e21_V_per_m2": -0.74, "asymmetry": 0.24, "isotope": "25Mg", "quadrupole_coupling_size_MHz": 3.58, "highest_NQR_line_MHz": 1.06}, "Pt": {"Vzz_1e21_V_per_m2": -4.69, "asymmetry": 0.21, "Vzz_axis": "at 75° to its shortest bond (to Ca)"}}}, "ground_state": {"method": "r²SCAN", "program": "dft", "energy_above_hull_meV_per_atom": 42, "magnetic_order": "none"}, "notes_on_the_results": {"notes": ["By Löwdin's projections in the DFT code, Pt's d orbitals hold 9.20 electrons, and dxy + dx²−y² − (dxz + dyz)/2 − dz² is −0.01, with z along the axis of Vzz. These counts move charge from anions to cations, so they compare only between sites with like neighbours, and to about 0.03 electron. A positive imbalance makes Vzz more positive, but uneven p orbitals, which aren't counted, often outweigh it.", "The gradient at Pt is what is left of large parts that cancel.", "At Ca1, Ca2, Ca3 and Mg, a coarser mesh of k-points may change the gradient by up to a quarter, or by 0.04 × 10²¹ V/m² where it is small.", "Where the asymmetry is near 1, Vzz's sign and axis say little."]}, "run_times": {"this_property": ["r²SCAN single point with electric field gradients (11 atoms, 588 k-points): 4.2 min on 4 vCPUs (Intel Xeon).", "r²SCAN single point with electric field gradients on a coarser k-mesh as a check (11 atoms, 288 k-points): 77 s on 4 vCPUs (Intel Xeon).", "r²SCAN single point (11 atoms, 288 k-points): 17 s on 16 vCPUs (AMD EPYC).", "Together these used 26 vCPU-minutes."]}}